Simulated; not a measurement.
{"formula": "Ga2SiO4F2", "space_group": "Pnma", "property": "band gap", "method": {"name": "HSE06, without phonons or spin–orbit coupling, but for the values that name the coupling", "program": "dft"}, "values": {"band_gap_eV": 6.13, "gap_type": "direct", "valence_top_at": "Γ", "conduction_bottom_at": "Γ", "least_direct_gap_eV": 6.13, "band_gap_with_spin_orbit_eV": 6.13}, "structure": {"cell": {"a": 9.043, "b": 8.64, "c": 4.748}, "sites": [["Ga", "8d", 0.1287, 0.0843, 0.0992], ["Si", "4c", 0.4388, 0.25, 0.8965], ["O", "4c", 0.0269, 0.25, 0.3008], ["O", "4c", 0.2593, 0.25, 0.9556], ["O", "8d", 0.0111, 0.5954, 0.2172], ["F", "8d", 0.2483, 0.5648, 0.918]], "relaxed_in": "r²SCAN", "starting_structure": "a guess, made by putting other elements into another crystal's structure, and relaxing or resizing it with learned potentials"}, "ground_state": {"method": "r²SCAN", "program": "dft", "energy_above_hull_meV_per_atom": 0, "band_gap_eV": 4.9, "magnetic_order": "none"}, "notes_on_the_results": {"notes": ["Spin–orbit coupling doesn't change the gap in r²SCAN on this structure, and so is taken not to change HSE06's."], "on_the_method": {"known_error": "In our tests on 19 crystals other than halides to which it gave over 6 eV, HSE06 missed the measured gap, mostly an edge of absorption, by 0.65 eV on average, and was usually too narrow."}}, "run_times": {"this_property": ["HSE06 single point with band energies (36 atoms, 16 k-points, bands at 4 k-points): 30 s on 16 vCPUs (AMD EPYC).", "r²SCAN+SOC single point with band energies (36 atoms, 24 k-points, with a search for the band edges over many further k-points): 23 s on 16 vCPUs (AMD EPYC).", "Together these used 14 vCPU-minutes.", "Of these, the runs added for a study of the band edges with spin–orbit coupling (methods run: r²SCAN+SOC) used 6.1 vCPU-minutes.", "A calculation may also rest on runs that weren't added for it."]}}